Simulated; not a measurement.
{"series": "O₂ molecules in amorphous In–Ga–Zn oxide (In:Ga:Zn = 5:1:3)", "what_changes": "the site", "about": "These values are gathered from the members' own records, and the series may have further members that aren't given here. A pair of members is compared in the methods that have both. The methods disagree on it if two put it in opposite orders, each by more than any stated margin, and it's otherwise too close to tell if one is within that margin. Signs are counted likewise. A percentage is null where the mean size is within the margin. Agreement between methods doesn't show that they're right.", "quantities": [{"quantity": "the barrier of the lowest hop found at charge 0 (O₂ moves to another place), in eV", "methods_and_checks": ["Plane-wave PAW DFT in our DFT code, in periodic amorphous cells of about 72 metal atoms that a learned potential quenched and r²SCAN relaxed. r²SCAN found the structures, and the hybrids are single points there. DD-PBE0 has 1/ε∞ of exact exchange, and HISS is a double range-separated hybrid. Each site is an O that was chosen beside its cell's widest void. \"HSE06, relaxed\" is no single point, but has each structure converged again in HSE06. At each charge DFT relaxed starting structures about the site. Where a first round of those gave a form of the wanted sort, with an even number of electrons, a learned potential proposed more. The lowest form of that sort was taken, which needn't be the lowest in the cell. Where hops were searched, it then settled, step by step, into any lower minimum that it reaches with its charge kept, either over less than 0.2 eV or, if that minimum is no hop away, by a way no higher than its lowest hop. The film wasn't annealed about it. The two added O stay bonded: as a molecule at 0, a superoxide at −1 and a peroxide at −2. Unlike other even forms, the molecule was relaxed with spin, as a triplet, and has to keep at least 1.4 of its spin of 2 on its own atoms. Two separate added O may lie lower, and so may the charge −4, as two oxide ions. The first starts lay within about 3.5 Å of the chosen O, and were followed wherever they relaxed to. No dispersion correction was added, which would lower a molecule's energy in the film. Its turning and rattling are treated as harmonic vibrations, which is crude in a wide void. A hop moves the defect by over 1.5 Å, or changes which anions are bonded to each other. It keeps its charge all the way, and in r²SCAN has a barrier back of at least 0.15 eV. Ways on which the charge leaves for a band weren't aimed at, and don't count. A hop may only cross the void that it's in, and leaving that can take several times as much, so the lowest doesn't show how mobile it is. It starts beside its cell's widest void, so the barriers to leaving that are probably higher than those between narrower places. Only the triplet's moves to other voids were aimed at, and at most sites only to those in which the molecule has at least 1.6 of its spin. That shuts out narrow voids, and any where it shares its spin with the film's O. A way counts if it keeps 1.4 at every minimum, though it may have less at a saddle. Splitting, or bonding to the film's O as a singlet, may be easier. A hop's barrier is r²SCAN's highest saddle over the start, with no zero-point energy or correction for images. Where it has several, those within 0.1 eV of that one were tested too, and some lower ones, as where its prefactor is large. Its rate adds the waiting time over any of them that lengthens the wait by a quarter or more in some method. An untested one may still be the slowest. A rate is along that one way, and counts no time in any minimum but the start. A hop's end may fall further. A single hop may be undone, so these aren't the activation energies of diffusion. A hop is a site's lowest of its sort in r²SCAN, even where the defect would sooner ionise. A site has no value where none of that sort was converged, and may have none where its search suggests a lower one, so those that have one needn't be typical. Nor has it one in a method in which the hop is shallow, with a filled level at its start or a counted saddle over the conduction edge or within 0.3 eV of it. Of a site's hops that end with the same sort of bonds among anions, only the lowest counts, and none does where a lower way was left unjoined. At 14 sites of seven such defects in two compositions, r²SCAN's search was repeated with about twice the starts and paths. Two, of F and Cl in an O's place, found lower starts and hadn't ended. Of the others' 14 lowest barriers, eight stayed within 0.05 eV, and six fell, by 3 to 23%, so a lower hop is often missed. Converged again in cells four times as large, in r²SCAN at the lower cutoff, 13 barriers moved by 0.06 eV (root mean square; 4% of their mean), and one of them by about 20%. Another, which moves 26 atoms, didn't converge there. At the same structures, 94 r²SCAN barriers, none of them O₂'s, differed in VASP by 0.05 eV (root mean square; 4% of their mean), and the oxide ion's by 9%. Against the RPA at the same structures, 131 barriers of F, Cl, N₂ and the oxide ion differed by 8% in r²SCAN, 4% in HSE06, 5% in DD-PBE0 and 14% in HISS (root mean squares, over their mean of 1.3 eV). These defects' prefactors weren't tested, and nor was the harmonic approximation. We know of no measured barrier or rate that is surely this defect's, so these values are unchecked."], "members": [{"member": "cell 1, site 89", "note": "With electrons at the conduction edge, in some method it may sooner change its charge.", "r²SCAN": 0.31, "HSE06": 0.29, "DD-PBE0": 0.29, "HISS": 0.3, "HSE06, relaxed": 0.26}, {"member": "cell 2, site 94", "note": "Its defect led to a lower form of the cell. With electrons at the conduction edge, in some method it may sooner change its charge.", "r²SCAN": 1.67, "HSE06": 1.84, "DD-PBE0": 1.84, "HISS": 2.07, "HSE06, relaxed": 1.82}], "agreement": {"margin": 0.05, "all methods": {"on_each_member's_sign": {"agree": 2, "disagree": 0}, "on_each_pair's_order": {"agree": 1, "disagree": 0}}, "HSE06 against r²SCAN": {"on_each_member's_sign": {"agree": 2, "disagree": 0}, "on_each_pair's_order": {"agree": 1, "disagree": 0}, "mean_difference": 0.075, "mean_absolute_difference_as_percent_of_the_mean_size": 9.6, "mean_absolute_difference_in_changes_between_members_as_percent_of_their_mean_size": 14.0}, "DD-PBE0 against r²SCAN": {"on_each_member's_sign": {"agree": 2, "disagree": 0}, "on_each_pair's_order": {"agree": 1, "disagree": 0}, "mean_difference": 0.075, "mean_absolute_difference_as_percent_of_the_mean_size": 9.6, "mean_absolute_difference_in_changes_between_members_as_percent_of_their_mean_size": 14.0}, "HISS against r²SCAN": {"on_each_member's_sign": {"agree": 2, "disagree": 0}, "on_each_pair's_order": {"agree": 1, "disagree": 0}, "mean_difference": 0.195, "mean_absolute_difference_as_percent_of_the_mean_size": 20.7, "mean_absolute_difference_in_changes_between_members_as_percent_of_their_mean_size": 30.1}, "HSE06, relaxed against r²SCAN": {"on_each_member's_sign": {"agree": 2, "disagree": 0}, "on_each_pair's_order": {"agree": 1, "disagree": 0}, "mean_difference": 0.05, "mean_absolute_difference_as_percent_of_the_mean_size": 10.1, "mean_absolute_difference_in_changes_between_members_as_percent_of_their_mean_size": 14.7}}}, {"quantity": "the level (0/−2) from the conduction edge, in eV", "methods_and_checks": ["Plane-wave PAW DFT in our DFT code, in periodic amorphous cells of about 72 metal atoms that a learned potential quenched and r²SCAN relaxed. r²SCAN found the structures, and the hybrids are single points there. DD-PBE0 has 1/ε∞ of exact exchange, and HISS is a double range-separated hybrid. Each site is an O that was chosen beside its cell's widest void. \"HSE06, relaxed\" is no single point, but has each structure converged again in HSE06. At each charge DFT relaxed starting structures about the site. Where a first round of those gave a form of the wanted sort, with an even number of electrons, a learned potential proposed more. The lowest form of that sort was taken, which needn't be the lowest in the cell. Where hops were searched, it then settled, step by step, into any lower minimum that it reaches with its charge kept, either over less than 0.2 eV or, if that minimum is no hop away, by a way no higher than its lowest hop. The film wasn't annealed about it. The two added O stay bonded: as a molecule at 0, a superoxide at −1 and a peroxide at −2. Unlike other even forms, the molecule was relaxed with spin, as a triplet, and has to keep at least 1.4 of its spin of 2 on its own atoms. Two separate added O may lie lower, and so may the charge −4, as two oxide ions. The first starts lay within about 3.5 Å of the chosen O, and were followed wherever they relaxed to. No dispersion correction was added, which would lower a molecule's energy in the film. Its turning and rattling are treated as harmonic vibrations, which is crude in a wide void. A formation energy has the Fermi level at the same method's conduction edge, counts O from ½O₂ at rest, and has Kumagai and Oba's correction for a charge's images. A level (q/q′) is the Fermi level at which those charges' lowest forms tie. Unless they say otherwise, levels are counted from the same method's conduction edge in the perfect cell, with its atoms at rest, so a positive one is in the band. The valence edge is that cell's highest filled level, and a level under it means that the holes would rather be in the band. Two charges' forms may lie at different places, and what is calculated from both then includes the energy of that move. A site that has no such form, as one that traps nothing, has no value. At 30 sites of ten such defects in three compositions, r²SCAN's search was repeated with up to twice the starts and other random shakes. Of their 55 forms, 51 kept their energy within 0.05 eV. The other four differed by 0.3 to 0.5 eV (20 to 35% of r²SCAN's mean gap), two each way, so a search can miss a lower form. In cells four times as large, relaxed again in r²SCAN at the lower cutoff and with no new search, 55 formation energies moved by 0.13 eV, and 39 levels by 0.12 (root mean squares; both about 9% of that gap). Those of charged added O, of two holes and of two trapped electrons moved by up to 0.5. At the same structures, 16 r²SCAN levels differed in VASP by 0.04 eV, and 47 formation energies by 0.08 (root mean squares; 3 and 6% of that gap). From each method's conduction edge, 27 two-electron levels of added O, and of N, F or Cl in an O's place, lay on average 0.60 eV higher in r²SCAN than in the RPA with G₀W₀'s edge, and 0.42 higher in HSE06 (20 and 14% of G₀W₀'s gap). DD-PBE0's and HISS's differed from the RPA's by 2 and 4% of it (root mean squares). No energy or level of this defect in an amorphous film was compared with a measurement, so those and their trends with composition are unchecked. We found no sound measured energy of a peroxide of In, Ga or Zn. In crystals, the enthalpies of making Li₂O₂, SrO₂ and BaO₂ from their metals' oxides and O₂ were compared with measured ones, at 298 K and with r²SCAN's harmonic modes. HSE06's were too high by 0.29 eV for each added O (a root mean square; 49% of their size), which misses our bar of 0.2 eV, DD-PBE0's by 49%, HISS's by 41% and r²SCAN's by 27%. HSE06's changes between metals were off by 17% of the measured changes, within our bar of 50%. HSE06's gap of amorphous InGaZnO₄ is 21% under measured ones, and DD-PBE0's and HISS's are 8 to 9% over."], "members": [{"member": "cell 1, site 89", "note": "Its charges' forms lie 3.2 Å apart.", "r²SCAN": -0.13, "HSE06": -0.45, "DD-PBE0": -0.77, "HISS": -0.99, "HSE06, relaxed": -0.47}, {"member": "cell 2, site 94", "note": "Its defect led to a lower form of the cell. One of its forms is shallow in r²SCAN.", "r²SCAN": 0.07, "HSE06": -0.12, "DD-PBE0": -0.44, "HISS": -0.6}, {"member": "cell 3, site 89", "note": "Its charges' forms lie 2.6 Å apart. One of its forms is shallow in r²SCAN.", "r²SCAN": -0.46, "HSE06": -0.68, "DD-PBE0": -1.01, "HISS": -1.17, "HSE06, relaxed": -0.71}, {"member": "cell 4, site 127", "r²SCAN": -0.04, "HSE06": -0.14, "DD-PBE0": -0.47, "HISS": -0.51, "HSE06, relaxed": -0.18}, {"member": "cell 5, site 77", "note": "Its charges' forms lie 4.9 Å apart.", "r²SCAN": 0.25, "HSE06": 0.09, "DD-PBE0": -0.23, "HISS": -0.37, "HSE06, relaxed": 0.05}, {"member": "cell 6, site 152", "r²SCAN": -0.37, "HSE06": -0.67, "DD-PBE0": -1.0, "HISS": -1.16, "HSE06, relaxed": -0.69}], "agreement": {"margin": 0.05, "all methods": {"on_each_member's_sign": {"agree": 3, "disagree": 2, "too_close_to_tell": 1}, "on_each_pair's_order": {"agree": 13, "disagree": 1, "too_close_to_tell": 1}}, "HSE06 against r²SCAN": {"on_each_member's_sign": {"agree": 4, "disagree": 1, "too_close_to_tell": 1}, "on_each_pair's_order": {"agree": 13, "disagree": 0, "too_close_to_tell": 2}, "mean_difference": -0.215, "mean_absolute_difference_as_percent_of_the_mean_size": 97.7, "mean_absolute_difference_in_changes_between_members_as_percent_of_their_mean_size": 31.3}, "DD-PBE0 against r²SCAN": {"on_each_member's_sign": {"agree": 3, "disagree": 2, "too_close_to_tell": 1}, "on_each_pair's_order": {"agree": 13, "disagree": 0, "too_close_to_tell": 2}, "mean_difference": -0.54, "mean_absolute_difference_as_percent_of_the_mean_size": 245.5, "mean_absolute_difference_in_changes_between_members_as_percent_of_their_mean_size": 31.0}, "HISS against r²SCAN": {"on_each_member's_sign": {"agree": 3, "disagree": 2, "too_close_to_tell": 1}, "on_each_pair's_order": {"agree": 13, "disagree": 1, "too_close_to_tell": 1}, "mean_difference": -0.687, "mean_absolute_difference_as_percent_of_the_mean_size": 312.1, "mean_absolute_difference_in_changes_between_members_as_percent_of_their_mean_size": 50.4}, "HSE06, relaxed against r²SCAN": {"on_each_member's_sign": {"agree": 3, "disagree": 0, "too_close_to_tell": 2}, "on_each_pair's_order": {"agree": 9, "disagree": 0, "too_close_to_tell": 1}, "mean_difference": -0.25, "mean_absolute_difference_as_percent_of_the_mean_size": 100.0, "mean_absolute_difference_in_changes_between_members_as_percent_of_their_mean_size": 29.7}}}, {"quantity": "the level (0/−1) from the conduction edge, in eV", "methods_and_checks": ["Plane-wave PAW DFT in our DFT code, in periodic amorphous cells of about 72 metal atoms that a learned potential quenched and r²SCAN relaxed. r²SCAN found the structures, and the hybrids are single points there. DD-PBE0 has 1/ε∞ of exact exchange, and HISS is a double range-separated hybrid. Each site is an O that was chosen beside its cell's widest void. \"HSE06, relaxed\" is no single point, but has each structure converged again in HSE06. At each charge DFT relaxed starting structures about the site. Where a first round of those gave a form of the wanted sort, with an even number of electrons, a learned potential proposed more. The lowest form of that sort was taken, which needn't be the lowest in the cell. Where hops were searched, it then settled, step by step, into any lower minimum that it reaches with its charge kept, either over less than 0.2 eV or, if that minimum is no hop away, by a way no higher than its lowest hop. The film wasn't annealed about it. The two added O stay bonded: as a molecule at 0, a superoxide at −1 and a peroxide at −2. Unlike other even forms, the molecule was relaxed with spin, as a triplet, and has to keep at least 1.4 of its spin of 2 on its own atoms. Two separate added O may lie lower, and so may the charge −4, as two oxide ions. The first starts lay within about 3.5 Å of the chosen O, and were followed wherever they relaxed to. No dispersion correction was added, which would lower a molecule's energy in the film. Its turning and rattling are treated as harmonic vibrations, which is crude in a wide void. A formation energy has the Fermi level at the same method's conduction edge, counts O from ½O₂ at rest, and has Kumagai and Oba's correction for a charge's images. A level (q/q′) is the Fermi level at which those charges' lowest forms tie. Unless they say otherwise, levels are counted from the same method's conduction edge in the perfect cell, with its atoms at rest, so a positive one is in the band. The valence edge is that cell's highest filled level, and a level under it means that the holes would rather be in the band. Two charges' forms may lie at different places, and what is calculated from both then includes the energy of that move. A site that has no such form, as one that traps nothing, has no value. At 30 sites of ten such defects in three compositions, r²SCAN's search was repeated with up to twice the starts and other random shakes. Of their 55 forms, 51 kept their energy within 0.05 eV. The other four differed by 0.3 to 0.5 eV (20 to 35% of r²SCAN's mean gap), two each way, so a search can miss a lower form. In cells four times as large, relaxed again in r²SCAN at the lower cutoff and with no new search, 55 formation energies moved by 0.13 eV, and 39 levels by 0.12 (root mean squares; both about 9% of that gap). Those of charged added O, of two holes and of two trapped electrons moved by up to 0.5. At the same structures, 16 r²SCAN levels differed in VASP by 0.04 eV, and 47 formation energies by 0.08 (root mean squares; 3 and 6% of that gap). From each method's conduction edge, 27 two-electron levels of added O, and of N, F or Cl in an O's place, lay on average 0.60 eV higher in r²SCAN than in the RPA with G₀W₀'s edge, and 0.42 higher in HSE06 (20 and 14% of G₀W₀'s gap). DD-PBE0's and HISS's differed from the RPA's by 2 and 4% of it (root mean squares). No energy or level of this defect in an amorphous film was compared with a measurement, so those and their trends with composition are unchecked. We found no sound measured energy of a peroxide of In, Ga or Zn. In crystals, the enthalpies of making Li₂O₂, SrO₂ and BaO₂ from their metals' oxides and O₂ were compared with measured ones, at 298 K and with r²SCAN's harmonic modes. HSE06's were too high by 0.29 eV for each added O (a root mean square; 49% of their size), which misses our bar of 0.2 eV, DD-PBE0's by 49%, HISS's by 41% and r²SCAN's by 27%. HSE06's changes between metals were off by 17% of the measured changes, within our bar of 50%. HSE06's gap of amorphous InGaZnO₄ is 21% under measured ones, and DD-PBE0's and HISS's are 8 to 9% over."], "members": [{"member": "cell 1, site 89", "note": "Its charges' forms lie 2.9 Å apart. One of its forms is shallow in r²SCAN.", "r²SCAN": -0.18, "HSE06": -0.49, "DD-PBE0": -0.82, "HISS": -1.03, "HSE06, relaxed": -0.52}, {"member": "cell 2, site 94", "note": "Its defect led to a lower form of the cell.", "r²SCAN": -0.23, "HSE06": -0.41, "DD-PBE0": -0.73, "HISS": -0.87, "HSE06, relaxed": -0.47}, {"member": "cell 3, site 89", "note": "Its charges' forms lie 2.6 Å apart.", "r²SCAN": -0.78, "HSE06": -1.01, "DD-PBE0": -1.34, "HISS": -1.51, "HSE06, relaxed": -1.01}, {"member": "cell 4, site 127", "r²SCAN": -0.19, "HSE06": -0.4, "DD-PBE0": -0.73, "HISS": -0.85, "HSE06, relaxed": -0.44}, {"member": "cell 5, site 77", "r²SCAN": 0.06, "HSE06": -0.11, "DD-PBE0": -0.43, "HISS": -0.57, "HSE06, relaxed": -0.15}, {"member": "cell 6, site 152", "r²SCAN": -0.66, "HSE06": -1.14, "DD-PBE0": -1.49, "HISS": -1.75, "HSE06, relaxed": -1.08}], "agreement": {"margin": 0.05, "all methods": {"on_each_member's_sign": {"agree": 5, "disagree": 1}, "on_each_pair's_order": {"agree": 11, "disagree": 1, "too_close_to_tell": 3}}, "HSE06 against r²SCAN": {"on_each_member's_sign": {"agree": 5, "disagree": 1}, "on_each_pair's_order": {"agree": 11, "disagree": 1, "too_close_to_tell": 3}, "mean_difference": -0.263, "mean_absolute_difference_as_percent_of_the_mean_size": 75.2, "mean_absolute_difference_in_changes_between_members_as_percent_of_their_mean_size": 34.5}, "DD-PBE0 against r²SCAN": {"on_each_member's_sign": {"agree": 5, "disagree": 1}, "on_each_pair's_order": {"agree": 11, "disagree": 1, "too_close_to_tell": 3}, "mean_difference": -0.593, "mean_absolute_difference_as_percent_of_the_mean_size": 169.5, "mean_absolute_difference_in_changes_between_members_as_percent_of_their_mean_size": 37.7}, "HISS against r²SCAN": {"on_each_member's_sign": {"agree": 5, "disagree": 1}, "on_each_pair's_order": {"agree": 11, "disagree": 1, "too_close_to_tell": 3}, "mean_difference": -0.767, "mean_absolute_difference_as_percent_of_the_mean_size": 219.0, "mean_absolute_difference_in_changes_between_members_as_percent_of_their_mean_size": 52.8}, "HSE06, relaxed against r²SCAN": {"on_each_member's_sign": {"agree": 5, "disagree": 1}, "on_each_pair's_order": {"agree": 11, "disagree": 1, "too_close_to_tell": 3}, "mean_difference": -0.282, "mean_absolute_difference_as_percent_of_the_mean_size": 80.5, "mean_absolute_difference_in_changes_between_members_as_percent_of_their_mean_size": 24.5}}}, {"quantity": "the level (−1/−2) from the conduction edge, in eV", "methods_and_checks": ["Plane-wave PAW DFT in our DFT code, in periodic amorphous cells of about 72 metal atoms that a learned potential quenched and r²SCAN relaxed. r²SCAN found the structures, and the hybrids are single points there. DD-PBE0 has 1/ε∞ of exact exchange, and HISS is a double range-separated hybrid. Each site is an O that was chosen beside its cell's widest void. \"HSE06, relaxed\" is no single point, but has each structure converged again in HSE06. At each charge DFT relaxed starting structures about the site. Where a first round of those gave a form of the wanted sort, with an even number of electrons, a learned potential proposed more. The lowest form of that sort was taken, which needn't be the lowest in the cell. Where hops were searched, it then settled, step by step, into any lower minimum that it reaches with its charge kept, either over less than 0.2 eV or, if that minimum is no hop away, by a way no higher than its lowest hop. The film wasn't annealed about it. The two added O stay bonded: as a molecule at 0, a superoxide at −1 and a peroxide at −2. Unlike other even forms, the molecule was relaxed with spin, as a triplet, and has to keep at least 1.4 of its spin of 2 on its own atoms. Two separate added O may lie lower, and so may the charge −4, as two oxide ions. The first starts lay within about 3.5 Å of the chosen O, and were followed wherever they relaxed to. No dispersion correction was added, which would lower a molecule's energy in the film. Its turning and rattling are treated as harmonic vibrations, which is crude in a wide void. A formation energy has the Fermi level at the same method's conduction edge, counts O from ½O₂ at rest, and has Kumagai and Oba's correction for a charge's images. A level (q/q′) is the Fermi level at which those charges' lowest forms tie. Unless they say otherwise, levels are counted from the same method's conduction edge in the perfect cell, with its atoms at rest, so a positive one is in the band. The valence edge is that cell's highest filled level, and a level under it means that the holes would rather be in the band. Two charges' forms may lie at different places, and what is calculated from both then includes the energy of that move. A site that has no such form, as one that traps nothing, has no value. At 30 sites of ten such defects in three compositions, r²SCAN's search was repeated with up to twice the starts and other random shakes. Of their 55 forms, 51 kept their energy within 0.05 eV. The other four differed by 0.3 to 0.5 eV (20 to 35% of r²SCAN's mean gap), two each way, so a search can miss a lower form. In cells four times as large, relaxed again in r²SCAN at the lower cutoff and with no new search, 55 formation energies moved by 0.13 eV, and 39 levels by 0.12 (root mean squares; both about 9% of that gap). Those of charged added O, of two holes and of two trapped electrons moved by up to 0.5. At the same structures, 16 r²SCAN levels differed in VASP by 0.04 eV, and 47 formation energies by 0.08 (root mean squares; 3 and 6% of that gap). From each method's conduction edge, 27 two-electron levels of added O, and of N, F or Cl in an O's place, lay on average 0.60 eV higher in r²SCAN than in the RPA with G₀W₀'s edge, and 0.42 higher in HSE06 (20 and 14% of G₀W₀'s gap). DD-PBE0's and HISS's differed from the RPA's by 2 and 4% of it (root mean squares). No energy or level of this defect in an amorphous film was compared with a measurement, so those and their trends with composition are unchecked. We found no sound measured energy of a peroxide of In, Ga or Zn. In crystals, the enthalpies of making Li₂O₂, SrO₂ and BaO₂ from their metals' oxides and O₂ were compared with measured ones, at 298 K and with r²SCAN's harmonic modes. HSE06's were too high by 0.29 eV for each added O (a root mean square; 49% of their size), which misses our bar of 0.2 eV, DD-PBE0's by 49%, HISS's by 41% and r²SCAN's by 27%. HSE06's changes between metals were off by 17% of the measured changes, within our bar of 50%. HSE06's gap of amorphous InGaZnO₄ is 21% under measured ones, and DD-PBE0's and HISS's are 8 to 9% over."], "members": [{"member": "cell 1, site 89", "note": "Its charges' forms lie 5.9 Å apart. One of its forms is shallow in r²SCAN.", "r²SCAN": -0.07, "HSE06": -0.41, "DD-PBE0": -0.73, "HISS": -0.95, "HSE06, relaxed": -0.41}, {"member": "cell 2, site 94", "note": "Its defect led to a lower form of the cell. One of its forms is shallow in r²SCAN.", "r²SCAN": 0.37, "HSE06": 0.17, "DD-PBE0": -0.15, "HISS": -0.32}, {"member": "cell 3, site 89", "note": "One of its forms is shallow in r²SCAN.", "r²SCAN": -0.14, "HSE06": -0.36, "DD-PBE0": -0.68, "HISS": -0.83, "HSE06, relaxed": -0.4}, {"member": "cell 4, site 127", "r²SCAN": 0.11, "HSE06": 0.12, "DD-PBE0": -0.2, "HISS": -0.17, "HSE06, relaxed": 0.07}, {"member": "cell 5, site 77", "note": "Its charges' forms lie 5.4 Å apart.", "r²SCAN": 0.43, "HSE06": 0.29, "DD-PBE0": -0.03, "HISS": -0.16, "HSE06, relaxed": 0.25}, {"member": "cell 6, site 152", "r²SCAN": -0.08, "HSE06": -0.2, "DD-PBE0": -0.52, "HISS": -0.58, "HSE06, relaxed": -0.31}], "agreement": {"margin": 0.05, "all methods": {"on_each_member's_sign": {"agree": 3, "disagree": 3}, "on_each_pair's_order": {"agree": 11, "disagree": 2, "too_close_to_tell": 2}}, "HSE06 against r²SCAN": {"on_each_member's_sign": {"agree": 6, "disagree": 0}, "on_each_pair's_order": {"agree": 12, "disagree": 0, "too_close_to_tell": 3}, "mean_difference": -0.168, "mean_absolute_difference_as_percent_of_the_mean_size": 85.8, "mean_absolute_difference_in_changes_between_members_as_percent_of_their_mean_size": 48.2}, "DD-PBE0 against r²SCAN": {"on_each_member's_sign": {"agree": 3, "disagree": 2, "too_close_to_tell": 1}, "on_each_pair's_order": {"agree": 12, "disagree": 0, "too_close_to_tell": 3}, "mean_difference": -0.488, "mean_absolute_difference_as_percent_of_the_mean_size": 244.2, "mean_absolute_difference_in_changes_between_members_as_percent_of_their_mean_size": 48.2}, "HISS against r²SCAN": {"on_each_member's_sign": {"agree": 3, "disagree": 3}, "on_each_pair's_order": {"agree": 11, "disagree": 2, "too_close_to_tell": 2}, "mean_difference": -0.605, "mean_absolute_difference_as_percent_of_the_mean_size": 302.5, "mean_absolute_difference_in_changes_between_members_as_percent_of_their_mean_size": 83.8}, "HSE06, relaxed against r²SCAN": {"on_each_member's_sign": {"agree": 5, "disagree": 0}, "on_each_pair's_order": {"agree": 8, "disagree": 0, "too_close_to_tell": 2}, "mean_difference": -0.21, "mean_absolute_difference_as_percent_of_the_mean_size": 126.5, "mean_absolute_difference_in_changes_between_members_as_percent_of_their_mean_size": 51.1}}}, {"quantity": "the correlation energy U, which is the second electron's level less the first's, in eV", "methods_and_checks": ["Plane-wave PAW DFT in our DFT code, in periodic amorphous cells of about 72 metal atoms that a learned potential quenched and r²SCAN relaxed. r²SCAN found the structures, and the hybrids are single points there. DD-PBE0 has 1/ε∞ of exact exchange, and HISS is a double range-separated hybrid. Each site is an O that was chosen beside its cell's widest void. \"HSE06, relaxed\" is no single point, but has each structure converged again in HSE06. At each charge DFT relaxed starting structures about the site. Where a first round of those gave a form of the wanted sort, with an even number of electrons, a learned potential proposed more. The lowest form of that sort was taken, which needn't be the lowest in the cell. Where hops were searched, it then settled, step by step, into any lower minimum that it reaches with its charge kept, either over less than 0.2 eV or, if that minimum is no hop away, by a way no higher than its lowest hop. The film wasn't annealed about it. The two added O stay bonded: as a molecule at 0, a superoxide at −1 and a peroxide at −2. Unlike other even forms, the molecule was relaxed with spin, as a triplet, and has to keep at least 1.4 of its spin of 2 on its own atoms. Two separate added O may lie lower, and so may the charge −4, as two oxide ions. The first starts lay within about 3.5 Å of the chosen O, and were followed wherever they relaxed to. No dispersion correction was added, which would lower a molecule's energy in the film. Its turning and rattling are treated as harmonic vibrations, which is crude in a wide void. A formation energy has the Fermi level at the same method's conduction edge, counts O from ½O₂ at rest, and has Kumagai and Oba's correction for a charge's images. A level (q/q′) is the Fermi level at which those charges' lowest forms tie. Unless they say otherwise, levels are counted from the same method's conduction edge in the perfect cell, with its atoms at rest, so a positive one is in the band. The valence edge is that cell's highest filled level, and a level under it means that the holes would rather be in the band. Two charges' forms may lie at different places, and what is calculated from both then includes the energy of that move. A site that has no such form, as one that traps nothing, has no value. At 30 sites of ten such defects in three compositions, r²SCAN's search was repeated with up to twice the starts and other random shakes. Of their 55 forms, 51 kept their energy within 0.05 eV. The other four differed by 0.3 to 0.5 eV (20 to 35% of r²SCAN's mean gap), two each way, so a search can miss a lower form. In cells four times as large, relaxed again in r²SCAN at the lower cutoff and with no new search, 55 formation energies moved by 0.13 eV, and 39 levels by 0.12 (root mean squares; both about 9% of that gap). Those of charged added O, of two holes and of two trapped electrons moved by up to 0.5. At the same structures, 16 r²SCAN levels differed in VASP by 0.04 eV, and 47 formation energies by 0.08 (root mean squares; 3 and 6% of that gap). From each method's conduction edge, 27 two-electron levels of added O, and of N, F or Cl in an O's place, lay on average 0.60 eV higher in r²SCAN than in the RPA with G₀W₀'s edge, and 0.42 higher in HSE06 (20 and 14% of G₀W₀'s gap). DD-PBE0's and HISS's differed from the RPA's by 2 and 4% of it (root mean squares). No energy or level of this defect in an amorphous film was compared with a measurement, so those and their trends with composition are unchecked. We found no sound measured energy of a peroxide of In, Ga or Zn. In crystals, the enthalpies of making Li₂O₂, SrO₂ and BaO₂ from their metals' oxides and O₂ were compared with measured ones, at 298 K and with r²SCAN's harmonic modes. HSE06's were too high by 0.29 eV for each added O (a root mean square; 49% of their size), which misses our bar of 0.2 eV, DD-PBE0's by 49%, HISS's by 41% and r²SCAN's by 27%. HSE06's changes between metals were off by 17% of the measured changes, within our bar of 50%. HSE06's gap of amorphous InGaZnO₄ is 21% under measured ones, and DD-PBE0's and HISS's are 8 to 9% over."], "members": [{"member": "cell 1, site 89", "note": "Its charges' forms lie up to 5.9 Å apart. One of its forms is shallow in r²SCAN.", "r²SCAN": 0.11, "HSE06": 0.09, "DD-PBE0": 0.1, "HISS": 0.08, "HSE06, relaxed": 0.11}, {"member": "cell 2, site 94", "note": "Its defect led to a lower form of the cell. One of its forms is shallow in r²SCAN.", "r²SCAN": 0.61, "HSE06": 0.58, "DD-PBE0": 0.59, "HISS": 0.54}, {"member": "cell 3, site 89", "note": "Its charges' forms lie up to 2.6 Å apart. One of its forms is shallow in r²SCAN.", "r²SCAN": 0.64, "HSE06": 0.65, "DD-PBE0": 0.65, "HISS": 0.68, "HSE06, relaxed": 0.61}, {"member": "cell 4, site 127", "r²SCAN": 0.3, "HSE06": 0.52, "DD-PBE0": 0.53, "HISS": 0.68, "HSE06, relaxed": 0.51}, {"member": "cell 5, site 77", "note": "Its charges' forms lie up to 5.4 Å apart.", "r²SCAN": 0.38, "HSE06": 0.4, "DD-PBE0": 0.4, "HISS": 0.4, "HSE06, relaxed": 0.41}, {"member": "cell 6, site 152", "r²SCAN": 0.58, "HSE06": 0.94, "DD-PBE0": 0.96, "HISS": 1.18, "HSE06, relaxed": 0.77}], "agreement": {"margin": 0.05, "all methods": {"on_each_member's_sign": {"agree": 6, "disagree": 0}, "on_each_pair's_order": {"agree": 9, "disagree": 3, "too_close_to_tell": 3}}, "HSE06 against r²SCAN": {"on_each_member's_sign": {"agree": 6, "disagree": 0}, "on_each_pair's_order": {"agree": 11, "disagree": 2, "too_close_to_tell": 2}, "mean_difference": 0.0933, "mean_absolute_difference_as_percent_of_the_mean_size": 25.2, "mean_absolute_difference_in_changes_between_members_as_percent_of_their_mean_size": 70.9}, "DD-PBE0 against r²SCAN": {"on_each_member's_sign": {"agree": 6, "disagree": 0}, "on_each_pair's_order": {"agree": 11, "disagree": 2, "too_close_to_tell": 2}, "mean_difference": 0.102, "mean_absolute_difference_as_percent_of_the_mean_size": 25.6, "mean_absolute_difference_in_changes_between_members_as_percent_of_their_mean_size": 72.2}, "HISS against r²SCAN": {"on_each_member's_sign": {"agree": 6, "disagree": 0}, "on_each_pair's_order": {"agree": 9, "disagree": 3, "too_close_to_tell": 3}, "mean_difference": 0.157, "mean_absolute_difference_as_percent_of_the_mean_size": 43.5, "mean_absolute_difference_in_changes_between_members_as_percent_of_their_mean_size": 121.7}, "HSE06, relaxed against r²SCAN": {"on_each_member's_sign": {"agree": 5, "disagree": 0}, "on_each_pair's_order": {"agree": 8, "disagree": 2}, "mean_difference": 0.08, "mean_absolute_difference_as_percent_of_the_mean_size": 22.9, "mean_absolute_difference_in_changes_between_members_as_percent_of_their_mean_size": 50.0}}}, {"quantity": "the formation energy at charge 0, in eV", "methods_and_checks": ["Plane-wave PAW DFT in our DFT code, in periodic amorphous cells of about 72 metal atoms that a learned potential quenched and r²SCAN relaxed. r²SCAN found the structures, and the hybrids are single points there. DD-PBE0 has 1/ε∞ of exact exchange, and HISS is a double range-separated hybrid. Each site is an O that was chosen beside its cell's widest void. \"HSE06, relaxed\" is no single point, but has each structure converged again in HSE06. At each charge DFT relaxed starting structures about the site. Where a first round of those gave a form of the wanted sort, with an even number of electrons, a learned potential proposed more. The lowest form of that sort was taken, which needn't be the lowest in the cell. Where hops were searched, it then settled, step by step, into any lower minimum that it reaches with its charge kept, either over less than 0.2 eV or, if that minimum is no hop away, by a way no higher than its lowest hop. The film wasn't annealed about it. The two added O stay bonded: as a molecule at 0, a superoxide at −1 and a peroxide at −2. Unlike other even forms, the molecule was relaxed with spin, as a triplet, and has to keep at least 1.4 of its spin of 2 on its own atoms. Two separate added O may lie lower, and so may the charge −4, as two oxide ions. The first starts lay within about 3.5 Å of the chosen O, and were followed wherever they relaxed to. No dispersion correction was added, which would lower a molecule's energy in the film. Its turning and rattling are treated as harmonic vibrations, which is crude in a wide void. A formation energy has the Fermi level at the same method's conduction edge, counts O from ½O₂ at rest, and has Kumagai and Oba's correction for a charge's images. A level (q/q′) is the Fermi level at which those charges' lowest forms tie. Unless they say otherwise, levels are counted from the same method's conduction edge in the perfect cell, with its atoms at rest, so a positive one is in the band. The valence edge is that cell's highest filled level, and a level under it means that the holes would rather be in the band. Two charges' forms may lie at different places, and what is calculated from both then includes the energy of that move. A site that has no such form, as one that traps nothing, has no value. At 30 sites of ten such defects in three compositions, r²SCAN's search was repeated with up to twice the starts and other random shakes. Of their 55 forms, 51 kept their energy within 0.05 eV. The other four differed by 0.3 to 0.5 eV (20 to 35% of r²SCAN's mean gap), two each way, so a search can miss a lower form. In cells four times as large, relaxed again in r²SCAN at the lower cutoff and with no new search, 55 formation energies moved by 0.13 eV, and 39 levels by 0.12 (root mean squares; both about 9% of that gap). Those of charged added O, of two holes and of two trapped electrons moved by up to 0.5. At the same structures, 16 r²SCAN levels differed in VASP by 0.04 eV, and 47 formation energies by 0.08 (root mean squares; 3 and 6% of that gap). From each method's conduction edge, 27 two-electron levels of added O, and of N, F or Cl in an O's place, lay on average 0.60 eV higher in r²SCAN than in the RPA with G₀W₀'s edge, and 0.42 higher in HSE06 (20 and 14% of G₀W₀'s gap). DD-PBE0's and HISS's differed from the RPA's by 2 and 4% of it (root mean squares). No energy or level of this defect in an amorphous film was compared with a measurement, so those and their trends with composition are unchecked. We found no sound measured energy of a peroxide of In, Ga or Zn. In crystals, the enthalpies of making Li₂O₂, SrO₂ and BaO₂ from their metals' oxides and O₂ were compared with measured ones, at 298 K and with r²SCAN's harmonic modes. HSE06's were too high by 0.29 eV for each added O (a root mean square; 49% of their size), which misses our bar of 0.2 eV, DD-PBE0's by 49%, HISS's by 41% and r²SCAN's by 27%. HSE06's changes between metals were off by 17% of the measured changes, within our bar of 50%. HSE06's gap of amorphous InGaZnO₄ is 21% under measured ones, and DD-PBE0's and HISS's are 8 to 9% over."], "members": [{"member": "cell 1, site 89", "r²SCAN": 0.97, "HSE06": 1.56, "DD-PBE0": 1.54, "HISS": 1.51, "HSE06, relaxed": 1.55}, {"member": "cell 2, site 94", "note": "Its defect led to a lower form of the cell.", "r²SCAN": 0.3, "HSE06": 0.68, "DD-PBE0": 0.66, "HISS": 0.48, "HSE06, relaxed": 0.64}, {"member": "cell 3, site 89", "r²SCAN": 1.26, "HSE06": 1.86, "DD-PBE0": 1.85, "HISS": 1.83, "HSE06, relaxed": 1.81}, {"member": "cell 4, site 127", "r²SCAN": 0.42, "HSE06": 0.83, "DD-PBE0": 0.82, "HISS": 0.75, "HSE06, relaxed": 0.82}, {"member": "cell 5, site 77", "r²SCAN": 0.33, "HSE06": 0.77, "DD-PBE0": 0.76, "HISS": 0.68, "HSE06, relaxed": 0.75}, {"member": "cell 6, site 152", "r²SCAN": 0.84, "HSE06": 1.64, "DD-PBE0": 1.64, "HISS": 1.69, "HSE06, relaxed": 1.52}], "agreement": {"margin": 0.05, "all methods": {"on_each_member's_sign": {"agree": 6, "disagree": 0}, "on_each_pair's_order": {"agree": 13, "disagree": 1, "too_close_to_tell": 1}}, "HSE06 against r²SCAN": {"on_each_member's_sign": {"agree": 6, "disagree": 0}, "on_each_pair's_order": {"agree": 13, "disagree": 1, "too_close_to_tell": 1}, "mean_difference": 0.537, "mean_absolute_difference_as_percent_of_the_mean_size": 78.2, "mean_absolute_difference_in_changes_between_members_as_percent_of_their_mean_size": 39.5}, "DD-PBE0 against r²SCAN": {"on_each_member's_sign": {"agree": 6, "disagree": 0}, "on_each_pair's_order": {"agree": 13, "disagree": 1, "too_close_to_tell": 1}, "mean_difference": 0.525, "mean_absolute_difference_as_percent_of_the_mean_size": 76.5, "mean_absolute_difference_in_changes_between_members_as_percent_of_their_mean_size": 40.8}, "HISS against r²SCAN": {"on_each_member's_sign": {"agree": 6, "disagree": 0}, "on_each_pair's_order": {"agree": 13, "disagree": 1, "too_close_to_tell": 1}, "mean_difference": 0.47, "mean_absolute_difference_as_percent_of_the_mean_size": 68.4, "mean_absolute_difference_in_changes_between_members_as_percent_of_their_mean_size": 59.7}, "HSE06, relaxed against r²SCAN": {"on_each_member's_sign": {"agree": 6, "disagree": 0}, "on_each_pair's_order": {"agree": 13, "disagree": 0, "too_close_to_tell": 2}, "mean_difference": 0.495, "mean_absolute_difference_as_percent_of_the_mean_size": 72.1, "mean_absolute_difference_in_changes_between_members_as_percent_of_their_mean_size": 33.2}}}, {"quantity": "the formation energy at charge −1, in eV", "methods_and_checks": ["Plane-wave PAW DFT in our DFT code, in periodic amorphous cells of about 72 metal atoms that a learned potential quenched and r²SCAN relaxed. r²SCAN found the structures, and the hybrids are single points there. DD-PBE0 has 1/ε∞ of exact exchange, and HISS is a double range-separated hybrid. Each site is an O that was chosen beside its cell's widest void. \"HSE06, relaxed\" is no single point, but has each structure converged again in HSE06. At each charge DFT relaxed starting structures about the site. Where a first round of those gave a form of the wanted sort, with an even number of electrons, a learned potential proposed more. The lowest form of that sort was taken, which needn't be the lowest in the cell. Where hops were searched, it then settled, step by step, into any lower minimum that it reaches with its charge kept, either over less than 0.2 eV or, if that minimum is no hop away, by a way no higher than its lowest hop. The film wasn't annealed about it. The two added O stay bonded: as a molecule at 0, a superoxide at −1 and a peroxide at −2. Unlike other even forms, the molecule was relaxed with spin, as a triplet, and has to keep at least 1.4 of its spin of 2 on its own atoms. Two separate added O may lie lower, and so may the charge −4, as two oxide ions. The first starts lay within about 3.5 Å of the chosen O, and were followed wherever they relaxed to. No dispersion correction was added, which would lower a molecule's energy in the film. Its turning and rattling are treated as harmonic vibrations, which is crude in a wide void. A formation energy has the Fermi level at the same method's conduction edge, counts O from ½O₂ at rest, and has Kumagai and Oba's correction for a charge's images. A level (q/q′) is the Fermi level at which those charges' lowest forms tie. Unless they say otherwise, levels are counted from the same method's conduction edge in the perfect cell, with its atoms at rest, so a positive one is in the band. The valence edge is that cell's highest filled level, and a level under it means that the holes would rather be in the band. Two charges' forms may lie at different places, and what is calculated from both then includes the energy of that move. A site that has no such form, as one that traps nothing, has no value. At 30 sites of ten such defects in three compositions, r²SCAN's search was repeated with up to twice the starts and other random shakes. Of their 55 forms, 51 kept their energy within 0.05 eV. The other four differed by 0.3 to 0.5 eV (20 to 35% of r²SCAN's mean gap), two each way, so a search can miss a lower form. In cells four times as large, relaxed again in r²SCAN at the lower cutoff and with no new search, 55 formation energies moved by 0.13 eV, and 39 levels by 0.12 (root mean squares; both about 9% of that gap). Those of charged added O, of two holes and of two trapped electrons moved by up to 0.5. At the same structures, 16 r²SCAN levels differed in VASP by 0.04 eV, and 47 formation energies by 0.08 (root mean squares; 3 and 6% of that gap). From each method's conduction edge, 27 two-electron levels of added O, and of N, F or Cl in an O's place, lay on average 0.60 eV higher in r²SCAN than in the RPA with G₀W₀'s edge, and 0.42 higher in HSE06 (20 and 14% of G₀W₀'s gap). DD-PBE0's and HISS's differed from the RPA's by 2 and 4% of it (root mean squares). No energy or level of this defect in an amorphous film was compared with a measurement, so those and their trends with composition are unchecked. We found no sound measured energy of a peroxide of In, Ga or Zn. In crystals, the enthalpies of making Li₂O₂, SrO₂ and BaO₂ from their metals' oxides and O₂ were compared with measured ones, at 298 K and with r²SCAN's harmonic modes. HSE06's were too high by 0.29 eV for each added O (a root mean square; 49% of their size), which misses our bar of 0.2 eV, DD-PBE0's by 49%, HISS's by 41% and r²SCAN's by 27%. HSE06's changes between metals were off by 17% of the measured changes, within our bar of 50%. HSE06's gap of amorphous InGaZnO₄ is 21% under measured ones, and DD-PBE0's and HISS's are 8 to 9% over."], "members": [{"member": "cell 1, site 89", "note": "One of its forms is shallow in r²SCAN.", "r²SCAN": 0.79, "HSE06": 1.07, "DD-PBE0": 0.72, "HISS": 0.48, "HSE06, relaxed": 1.03}, {"member": "cell 2, site 94", "note": "Its defect led to a lower form of the cell.", "r²SCAN": 0.07, "HSE06": 0.27, "DD-PBE0": -0.07, "HISS": -0.39, "HSE06, relaxed": 0.18}, {"member": "cell 3, site 89", "r²SCAN": 0.48, "HSE06": 0.85, "DD-PBE0": 0.51, "HISS": 0.32, "HSE06, relaxed": 0.8}, {"member": "cell 4, site 127", "r²SCAN": 0.24, "HSE06": 0.43, "DD-PBE0": 0.09, "HISS": -0.1, "HSE06, relaxed": 0.38}, {"member": "cell 5, site 77", "r²SCAN": 0.39, "HSE06": 0.67, "DD-PBE0": 0.33, "HISS": 0.11, "HSE06, relaxed": 0.6}, {"member": "cell 6, site 152", "r²SCAN": 0.18, "HSE06": 0.49, "DD-PBE0": 0.15, "HISS": -0.06, "HSE06, relaxed": 0.44}], "agreement": {"margin": 0.05, "all methods": {"on_each_member's_sign": {"agree": 3, "disagree": 3}, "on_each_pair's_order": {"agree": 14, "disagree": 1}}, "HSE06 against r²SCAN": {"on_each_member's_sign": {"agree": 6, "disagree": 0}, "on_each_pair's_order": {"agree": 14, "disagree": 1}, "mean_difference": 0.272, "mean_absolute_difference_as_percent_of_the_mean_size": 75.8, "mean_absolute_difference_in_changes_between_members_as_percent_of_their_mean_size": 26.5}, "DD-PBE0 against r²SCAN": {"on_each_member's_sign": {"agree": 5, "disagree": 1}, "on_each_pair's_order": {"agree": 14, "disagree": 1}, "mean_difference": -0.07, "mean_absolute_difference_as_percent_of_the_mean_size": 22.3, "mean_absolute_difference_in_changes_between_members_as_percent_of_their_mean_size": 26.7}, "HISS against r²SCAN": {"on_each_member's_sign": {"agree": 3, "disagree": 3}, "on_each_pair's_order": {"agree": 14, "disagree": 0, "too_close_to_tell": 1}, "mean_difference": -0.298, "mean_absolute_difference_as_percent_of_the_mean_size": 83.3, "mean_absolute_difference_in_changes_between_members_as_percent_of_their_mean_size": 39.4}, "HSE06, relaxed against r²SCAN": {"on_each_member's_sign": {"agree": 6, "disagree": 0}, "on_each_pair's_order": {"agree": 14, "disagree": 1}, "mean_difference": 0.213, "mean_absolute_difference_as_percent_of_the_mean_size": 59.5, "mean_absolute_difference_in_changes_between_members_as_percent_of_their_mean_size": 31.0}}}, {"quantity": "the formation energy at charge −2, in eV", "methods_and_checks": ["Plane-wave PAW DFT in our DFT code, in periodic amorphous cells of about 72 metal atoms that a learned potential quenched and r²SCAN relaxed. r²SCAN found the structures, and the hybrids are single points there. DD-PBE0 has 1/ε∞ of exact exchange, and HISS is a double range-separated hybrid. Each site is an O that was chosen beside its cell's widest void. \"HSE06, relaxed\" is no single point, but has each structure converged again in HSE06. At each charge DFT relaxed starting structures about the site. Where a first round of those gave a form of the wanted sort, with an even number of electrons, a learned potential proposed more. The lowest form of that sort was taken, which needn't be the lowest in the cell. Where hops were searched, it then settled, step by step, into any lower minimum that it reaches with its charge kept, either over less than 0.2 eV or, if that minimum is no hop away, by a way no higher than its lowest hop. The film wasn't annealed about it. The two added O stay bonded: as a molecule at 0, a superoxide at −1 and a peroxide at −2. Unlike other even forms, the molecule was relaxed with spin, as a triplet, and has to keep at least 1.4 of its spin of 2 on its own atoms. Two separate added O may lie lower, and so may the charge −4, as two oxide ions. The first starts lay within about 3.5 Å of the chosen O, and were followed wherever they relaxed to. No dispersion correction was added, which would lower a molecule's energy in the film. Its turning and rattling are treated as harmonic vibrations, which is crude in a wide void. A formation energy has the Fermi level at the same method's conduction edge, counts O from ½O₂ at rest, and has Kumagai and Oba's correction for a charge's images. A level (q/q′) is the Fermi level at which those charges' lowest forms tie. Unless they say otherwise, levels are counted from the same method's conduction edge in the perfect cell, with its atoms at rest, so a positive one is in the band. The valence edge is that cell's highest filled level, and a level under it means that the holes would rather be in the band. Two charges' forms may lie at different places, and what is calculated from both then includes the energy of that move. A site that has no such form, as one that traps nothing, has no value. At 30 sites of ten such defects in three compositions, r²SCAN's search was repeated with up to twice the starts and other random shakes. Of their 55 forms, 51 kept their energy within 0.05 eV. The other four differed by 0.3 to 0.5 eV (20 to 35% of r²SCAN's mean gap), two each way, so a search can miss a lower form. In cells four times as large, relaxed again in r²SCAN at the lower cutoff and with no new search, 55 formation energies moved by 0.13 eV, and 39 levels by 0.12 (root mean squares; both about 9% of that gap). Those of charged added O, of two holes and of two trapped electrons moved by up to 0.5. At the same structures, 16 r²SCAN levels differed in VASP by 0.04 eV, and 47 formation energies by 0.08 (root mean squares; 3 and 6% of that gap). From each method's conduction edge, 27 two-electron levels of added O, and of N, F or Cl in an O's place, lay on average 0.60 eV higher in r²SCAN than in the RPA with G₀W₀'s edge, and 0.42 higher in HSE06 (20 and 14% of G₀W₀'s gap). DD-PBE0's and HISS's differed from the RPA's by 2 and 4% of it (root mean squares). No energy or level of this defect in an amorphous film was compared with a measurement, so those and their trends with composition are unchecked. We found no sound measured energy of a peroxide of In, Ga or Zn. In crystals, the enthalpies of making Li₂O₂, SrO₂ and BaO₂ from their metals' oxides and O₂ were compared with measured ones, at 298 K and with r²SCAN's harmonic modes. HSE06's were too high by 0.29 eV for each added O (a root mean square; 49% of their size), which misses our bar of 0.2 eV, DD-PBE0's by 49%, HISS's by 41% and r²SCAN's by 27%. HSE06's changes between metals were off by 17% of the measured changes, within our bar of 50%. HSE06's gap of amorphous InGaZnO₄ is 21% under measured ones, and DD-PBE0's and HISS's are 8 to 9% over."], "members": [{"member": "cell 1, site 89", "r²SCAN": 0.72, "HSE06": 0.66, "DD-PBE0": 0.0, "HISS": -0.47, "HSE06, relaxed": 0.61}, {"member": "cell 2, site 94", "note": "Its defect led to a lower form of the cell. One of its forms is shallow in r²SCAN.", "r²SCAN": 0.44, "HSE06": 0.44, "DD-PBE0": -0.22, "HISS": -0.72}, {"member": "cell 3, site 89", "note": "One of its forms is shallow in r²SCAN.", "r²SCAN": 0.34, "HSE06": 0.49, "DD-PBE0": -0.17, "HISS": -0.51, "HSE06, relaxed": 0.4}, {"member": "cell 4, site 127", "r²SCAN": 0.35, "HSE06": 0.55, "DD-PBE0": -0.11, "HISS": -0.27, "HSE06, relaxed": 0.45}, {"member": "cell 5, site 77", "r²SCAN": 0.83, "HSE06": 0.96, "DD-PBE0": 0.29, "HISS": -0.05, "HSE06, relaxed": 0.85}, {"member": "cell 6, site 152", "r²SCAN": 0.11, "HSE06": 0.29, "DD-PBE0": -0.37, "HISS": -0.63, "HSE06, relaxed": 0.13}], "agreement": {"margin": 0.05, "all methods": {"on_each_member's_sign": {"agree": 0, "disagree": 5, "too_close_to_tell": 1}, "on_each_pair's_order": {"agree": 9, "disagree": 4, "too_close_to_tell": 2}}, "HSE06 against r²SCAN": {"on_each_member's_sign": {"agree": 6, "disagree": 0}, "on_each_pair's_order": {"agree": 12, "disagree": 1, "too_close_to_tell": 2}, "mean_difference": 0.1, "mean_absolute_difference_as_percent_of_the_mean_size": 25.8, "mean_absolute_difference_in_changes_between_members_as_percent_of_their_mean_size": 38.5}, "DD-PBE0 against r²SCAN": {"on_each_member's_sign": {"agree": 1, "disagree": 4, "too_close_to_tell": 1}, "on_each_pair's_order": {"agree": 12, "disagree": 1, "too_close_to_tell": 2}, "mean_difference": -0.562, "mean_absolute_difference_as_percent_of_the_mean_size": 120.8, "mean_absolute_difference_in_changes_between_members_as_percent_of_their_mean_size": 38.7}, "HISS against r²SCAN": {"on_each_member's_sign": {"agree": 0, "disagree": 5, "too_close_to_tell": 1}, "on_each_pair's_order": {"agree": 9, "disagree": 4, "too_close_to_tell": 2}, "mean_difference": -0.907, "mean_absolute_difference_as_percent_of_the_mean_size": 195.0, "mean_absolute_difference_in_changes_between_members_as_percent_of_their_mean_size": 85.7}, "HSE06, relaxed against r²SCAN": {"on_each_member's_sign": {"agree": 5, "disagree": 0}, "on_each_pair's_order": {"agree": 9, "disagree": 0, "too_close_to_tell": 1}, "mean_difference": 0.018, "mean_absolute_difference_as_percent_of_the_mean_size": 13.2, "mean_absolute_difference_in_changes_between_members_as_percent_of_their_mean_size": 25.3}}}]}